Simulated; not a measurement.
{"formula": "NaBa4Sb3O12", "space_group": "Im-3m", "property": "relaxed structure and ground state", "method": {"name": "r²SCANh", "program": "dft", "in_general": "The crystal is relaxed with density functional theory in a plane-wave PAW code, using r²SCANh, a hybrid of r²SCAN with a tenth of exact exchange, with spin. DFT starts from a learned potential's guess (PET-MAD or PET-OMat) where that lies near the starting structure, and from the starting structure too where the guess goes far. A few collinear magnetic orders are tried wherever a moment survives, and the relaxation keeps the starting symmetry unless such an order lowers it. All this is at 0 K, for perfectly ordered crystals, without zero-point energy, spin–orbit coupling, a Hubbard U or long-range dispersion forces. Here r²SCAN relaxes each crystal first and searches its magnetic orders. r²SCANh then relaxes it again on a coarser k-mesh, and its energy is corrected to the usual mesh by the change that r²SCAN shows between the two. That leaves an error of about 2 meV per atom in an insulator, and up to 20 in a metal. Where both functionals give a crystal no moments and a gap of over 0.15 eV, and r²SCAN shows that the coarser mesh displaces its structure, that is corrected in the same way."}, "structure": {"cell": {"a": 8.273}, "sites": [["Na", "2a", 0, 0, 0], ["Ba", "8c", 0.25, 0.25, 0.25], ["Sb", "6b", 0, 0.5, 0.5], ["O", "12d", 0.25, 0, 0.5], ["O", "12e", 0.2727, 0, 0]], "relaxed_in": "r²SCANh", "starting_structure": "a measured one from the Crystallography Open Database", "before_relaxation": {"space_group": "Im-3m", "cell": {"a": 8.279}, "sites": [["Na", "2a", 0, 0, 0], ["Ba", "8c", 0.25, 0.25, 0.25], ["Sb", "6b", 0, 0.5, 0.5], ["O", "12d", 0.25, 0, 0.5], ["O", "12e", 0.2714, 0, 0]]}}, "values": {"volume_Å3_per_atom": 14.16, "density_g_per_cm3": 6.62, "formation_energy_eV_per_atom": -2.371, "band_gap_eV": 3.54, "magnetic_order": "none"}, "measured": ["Measured at 298 K: a = 8.279 Å (Reis and Jacobson, Acta Crystallographica C, 1993; COD 2001366). The relaxed volume is 0.2% smaller. In the measured cell, the relaxed fractional coordinates put every atom within 0.02 Å of its measured place."], "notes_on_the_results": {"notes": ["Relaxed NaBa₄Sb₃O₁₂: space group Im-3m, 20 atoms in the primitive cell, 14.16 Å³ per atom, 6.62 g/cm³", "Neighbours: Na has 6 O at 2.26 Å [NaO₆ octahedron]. Ba has 12 O at 2.93 Å [BaO₁₂ cuboctahedron]. Sb has 6 O (2 at 1.88 and 4 at 2.07 Å). O1 has 2 Sb at 2.07 Å (180° apart) and 4 Ba at 2.93 Å. O2 has 1 Sb at 1.88 Å, 1 Na at 2.26 Å and 4 Ba at 2.93 Å. The shortest Na–Ba distance is 3.58 Å and Ba–Sb 3.58 Å.", "Formation energy: −2.371 eV per atom, from bcc Na (space group Im-3m), bcc Ba (space group Im-3m), rhombohedral Sb (space group R-3m) and O₂ molecules.", "Magnetism: no moments.", "r²SCAN had relaxed the crystal to 14.30 Å³ per atom.", "Band gap (r²SCANh): 3.54 eV. Whether it is direct is left open, since the calculated cell is nearly 4 copies of a smaller one, whose bands it folds together. On this structure r²SCAN's gap is 2.68 eV."]}, "run_times": {"this_calculation": ["r²SCAN single point, 4 runs (20 atoms): from 6 s (3×3×3 k-mesh) to 21 s (32 k-points, spin-polarised) on 4 vCPUs, summing to 57 s.", "r²SCAN relaxation (20 atoms, 32 k-points, 4 steps): 35 s on 4 vCPUs (Intel Xeon).", "r²SCANh relaxation (20 atoms, 3×3×3 k-mesh, 4 steps): 2.5 min on 16 vCPUs (Intel Xeon).", "r²SCAN single point with band energies, 2 runs (20 atoms, 32 k-points): 5 s (bands at 4 k-points) and 11 s (bands at 19 k-points) on 4 vCPUs (Intel Xeon).", "r²SCANh single point (20 atoms, 32 k-points): 57 s on 16 vCPUs (AMD EPYC).", "Together these used 63 vCPU-minutes."]}}